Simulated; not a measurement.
{"formula": "Ni3(PO4)2·8H2O", "space_group": "C2/m", "property": "orbital make-up of the electronic states", "method": {"name": "r²SCAN+U+rVV10 (U = 2.4 eV on Ni), with Löwdin's projections of the states", "program": "our DFT code", "known_error": "In our tests on eleven compounds of Cr to Ni, VASP's U, which acts on other orbitals than our DFT code's, gave the d states 1 to 9 points more of the valence edge, in one made the lowest empty state another band's, and moved the d states' centre up by up to 0.4 eV and the anion's p down by up to 0.6 in the five where those were compared, while another choice of orbitals often changes a share by 10 to 60% of itself."}, "notes": ["Our DFT code projects the states on free atoms' orbitals, made orthogonal by Löwdin's method, and our own script averages over energy, so counts and shares are approximate.", "A shell's centre is the mean energy of the middle 80% of its filled states, over all its element's atoms, and its marks are the means around their 10% and 90% points. Its count includes its share of the bonds, so a formally empty shell has one too.", "What a shell has below the lowest energy that is counted, as in the 2s bands of N, O and F, is left out, so its count can be short.", "Energies are from the valence-band top, and states are counted down to −12 eV. A shell may have gaps between its marks, so its centre is a mean and needn't be a level. Weight in a distant band can pull a mark far out, and the centre too.", "The U lowers the filled states of the shell that it acts on and raises the empty ones, so these figures depend on its size.", "The shares of the highest filled and the lowest empty state are means over any states that are degenerate with them. Those within 0.3 eV can differ, since a flatter band nearby can outweigh that state.", "The rest of the states lies in shells that aren't named, such as most elements' outer s, or in no orbital, as between the atoms. Most metals' empty p shells aren't projected on, so their neighbours' counts and shares take in part of that weight.", "The remaining notes are on the crystal's structure and ground state.", "In our tests on oxides of divalent Mn or Ni, the gap in r²SCAN with a U was mostly too narrow, by up to 1.8 eV.", "r²SCAN+U+rVV10 can choose the wrong magnetic order, or give one to a crystal that really has none."], "structure": {"cell": {"a": 9.88, "b": 12.878, "c": 4.61, "beta": 104.67}, "sites": [["Ni", "2a", 0, 0, 0], ["Ni", "4g", 0, 0.3871, 0], ["H", "8j", 0.0365, 0.2162, 0.2765], ["H", "8j", 0.1248, 0.0824, 0.6389], ["H", "8j", 0.1287, 0.3018, 0.4839], ["H", "8j", 0.1887, 0.1298, 0.9592], ["P", "4i", 0.3141, 0, 0.3841], ["O", "4i", 0.1557, 0, 0.3818], ["O", "4i", 0.3967, 0, 0.7154], ["O", "8j", 0.0985, 0.1166, 0.8102], ["O", "8j", 0.1031, 0.2727, 0.2798], ["O", "8j", 0.1572, 0.3995, 0.7724]], "relaxed_in": "r²SCAN+U+rVV10 (U = 2.4 eV on Ni)", "starting_structure": "a measured one from the Crystallography Open Database"}, "values": {"filled_shells": {"Ni 3d": {"electrons_per_atom": 8.2, "centre_eV": -2.22, "lower_mark_eV": -5.0, "upper_mark_eV": -0.6}, "H 1s": {"electrons_per_atom": 0.4, "centre_eV": -7.5, "lower_mark_eV": -8.6, "upper_mark_eV": -4.6}, "P 3p": {"electrons_per_atom": 1.1, "centre_eV": -5.3, "lower_mark_eV": -6.7, "upper_mark_eV": -2.5}, "O 2p": {"electrons_per_atom": 5.1, "centre_eV": -3.87, "lower_mark_eV": -7.8, "upper_mark_eV": -0.9}}, "shares_within_0.3_eV_of_the_valence_band_top_percent": {"O 2p": 72, "Ni 3d": 25, "the rest": 2}, "shares_within_0.3_eV_of_the_conduction_band_bottom_percent": {"Ni 3d": 85, "O 2p": 10, "H 1s": 1, "P 3p": 1, "the rest": 4}, "shares_of_the_highest_filled_state_percent": {"O 2p": 74, "Ni 3d": 24, "the rest": 1}, "shares_of_the_lowest_empty_state_percent": {"Ni 3d": 87, "O 2p": 10, "H 1s": 1, "the rest": 3}}, "ground_state": {"method": "r²SCAN+U+rVV10", "program": "our DFT code", "energy_above_hull_meV_per_atom": 0, "magnetic_order": "antiferromagnetic"}, "run_times": {"this_property": ["Our DFT code, r²SCAN+U+rVV10 single point with density of states (74 atoms, 48 k-points, 448-point k-mesh for the density of states, spin-polarised): 3.6 min on 16 vCPUs (AMD EPYC)."]}}